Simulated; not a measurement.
{"formula": "Ba3NiON2", "space_group": "P4/mmm", "property": "band gap and magnetic moments under pressure", "method": {"name": "r²SCAN, from cells of slightly less and more volume with the shape and atoms relaxed, at 0 K", "program": "dft", "known_error": "In our tests of r²SCAN on nine mostly stiff crystals without moments, the gap's dE/d ln V was on average 1.0 eV from the measured one and its dE/dP 7 meV per GPa, though a soft crystal's error per GPa can be many times that, and those tests say nothing of a magnet's slopes."}, "notes": ["The remaining notes are on the crystal's structure and ground state.", "r²SCAN can choose the wrong magnetic order, or give one to a crystal that really has none."], "caution": "The crystal's structure or ground state is in some doubt; see the notes after the results.", "values": {"gap_slope_with_pressure_meV_per_GPa": -21.2, "gap_slope_with_log_volume_eV": 1.42, "least_direct_gap_slope_with_log_volume_eV": 1.34, "log_moment_slope_with_log_volume": 0.27, "hydrostatic_bulk_modulus_GPa": 67.1}, "structure": {"cell": {"a": 4.041, "c": 9.165}, "sites": [["Ba", "1a", 0, 0, 0], ["Ba", "2h", 0.5, 0.5, 0.2937], ["Ni", "1b", 0, 0, 0.5], ["O", "1c", 0.5, 0.5, 0], ["N", "2g", 0, 0, 0.3103]], "relaxed_in": "r²SCAN", "starting_structure": "a calculated one, made by putting other elements into a structure from the Materials Project or the Crystallography Open Database and relaxing it with the learned potential PET-OMat"}, "ground_state": {"method": "r²SCAN", "program": "dft", "energy_above_hull_meV_per_atom": 4, "band_gap_eV": 1.06, "magnetic_order": "antiferromagnetic", "kind_of_order_is_decided_in_this_method": false}, "notes_on_the_results": {"notes": ["With 2% less and more volume (steps of 0.02 in ln V), and the shape and atoms relaxed, in the same magnetic order, the pressure changes by +1.40 and −1.28 GPa, which is a bulk modulus of 67.1 GPa. Each 1% of volume changes a by 0.38% and c by 0.24%.", "The r²SCAN gap changes by −32 meV when squeezed and by +25 meV when stretched, so dE/d ln V is 1.42 eV and dE/dP is −21.2 meV per GPa.", "The least direct gap changes by −28 meV when squeezed and by +26 meV when stretched, so its dE/d ln V is 1.34 eV and its dE/dP is −19.9 meV per GPa.", "The integral of the spin density's size, which is 0.32 μB per atom, changes by −0.56% when squeezed and by +0.51% when stretched, so d ln m/d ln V is 0.27.", "The remaining notes are on the crystal's structure and ground state.", "The magnetic order is undecided, since the states that were compared may fill their orbitals differently.", "Without a U, the gap in r²SCAN of a compound with moments on an open d shell can be several times too narrow."]}, "run_times": {"this_property": ["r²SCAN relaxation in a fixed cell, 6 runs (14 atoms, 120 k-points, spin-polarised): from 15 s (2 steps) to 24 s (3 steps) on 16 vCPUs (AMD EPYC), summing to 1.9 min.", "r²SCAN single point with band energies, 3 runs (14 atoms, 120 k-points, spin-polarised): from 12 s to 17 s (both of those: bands at 32 k-points) on 16 vCPUs (AMD EPYC), summing to 42 s.", "Together these used 42 vCPU-minutes."]}}